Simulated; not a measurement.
{"formula": "C8H32Mg2N2O24", "space_group": "P-1", "property": "electric field gradients and quadrupole couplings", "method": {"name": "r²SCAN+rVV10", "program": "dft", "known_error": "In our tests on 74 crystals, 83 quadrupole couplings of various elements lay typically 10% from the measured ones, and within 25% four times in five, though small ones can be far off."}, "notes": ["The gradients are for atoms at rest. Vzz is the tensor's principal value of largest size. A coupling is the size of eQVzz/h, for the isotope's tabulated quadrupole moment Q (Stone, IAEA, INDC(NDS)-0833, 2021). A site's number counts its element's sites in the structure's order.", "Our tests had no ²H, and no ¹⁴N in a molecule. Where water or a CH₃, NH₃ or NH₄ group turns, a measured coupling is an average, and can be far smaller.", "The remaining notes are on the crystal's structure and ground state.", "In a crystal of molecules, the gap in r²SCAN+rVV10 was typically 35 to 45% narrower than by G₀W₀ in our tests."], "caution": "Some of these results are doubtful; see the notes after them.", "values": {"sites": {"N": {"Vzz_1e21_V_per_m2": -9.8, "asymmetry": 0.37, "Vzz_axis": "at 59° to its shortest bond (to C)", "isotope": "14N", "quadrupole_coupling_size_MHz": 4.84, "highest_NQR_line_MHz": 4.09}, "H1": {"Vzz_1e21_V_per_m2": 3.54, "asymmetry": 0.1, "isotope": "2H", "quadrupole_coupling_size_MHz": 0.245, "highest_NQR_line_MHz": 0.19}, "H2": {"Vzz_1e21_V_per_m2": 3.28, "asymmetry": 0.12, "isotope": "2H", "quadrupole_coupling_size_MHz": 0.227, "highest_NQR_line_MHz": 0.177}, "H3": {"Vzz_1e21_V_per_m2": 3.06, "asymmetry": 0.13, "isotope": "2H", "quadrupole_coupling_size_MHz": 0.212, "highest_NQR_line_MHz": 0.166}, "H4": {"Vzz_1e21_V_per_m2": 4.11, "asymmetry": 0.1, "isotope": "2H", "quadrupole_coupling_size_MHz": 0.284, "highest_NQR_line_MHz": 0.22}, "H5": {"Vzz_1e21_V_per_m2": 3.39, "asymmetry": 0.16, "isotope": "2H", "quadrupole_coupling_size_MHz": 0.234, "highest_NQR_line_MHz": 0.185}, "H6": {"Vzz_1e21_V_per_m2": 3.52, "asymmetry": 0.13, "isotope": "2H", "quadrupole_coupling_size_MHz": 0.243, "highest_NQR_line_MHz": 0.191}, "H7": {"Vzz_1e21_V_per_m2": 3.72, "asymmetry": 0.14, "isotope": "2H", "quadrupole_coupling_size_MHz": 0.257, "highest_NQR_line_MHz": 0.202}, "H8": {"Vzz_1e21_V_per_m2": 3.07, "asymmetry": 0.15, "isotope": "2H", "quadrupole_coupling_size_MHz": 0.212, "highest_NQR_line_MHz": 0.167}, "H9": {"Vzz_1e21_V_per_m2": 3.02, "asymmetry": 0.13, "isotope": "2H", "quadrupole_coupling_size_MHz": 0.209, "highest_NQR_line_MHz": 0.163}, "H10": {"Vzz_1e21_V_per_m2": 3.51, "asymmetry": 0.12, "isotope": "2H", "quadrupole_coupling_size_MHz": 0.243, "highest_NQR_line_MHz": 0.189}, "H11": {"Vzz_1e21_V_per_m2": 3.87, "asymmetry": 0.14, "isotope": "2H", "quadrupole_coupling_size_MHz": 0.268, "highest_NQR_line_MHz": 0.21}, "H12": {"Vzz_1e21_V_per_m2": 3.27, "asymmetry": 0.13, "isotope": "2H", "quadrupole_coupling_size_MHz": 0.226, "highest_NQR_line_MHz": 0.177}, "H13": {"Vzz_1e21_V_per_m2": 2.84, "asymmetry": 0.13, "isotope": "2H", "quadrupole_coupling_size_MHz": 0.196, "highest_NQR_line_MHz": 0.154}, "H14": {"Vzz_1e21_V_per_m2": 3.91, "asymmetry": 0.12, "isotope": "2H", "quadrupole_coupling_size_MHz": 0.27, "highest_NQR_line_MHz": 0.211}, "H15": {"Vzz_1e21_V_per_m2": 4.07, "asymmetry": 0.11, "isotope": "2H", "quadrupole_coupling_size_MHz": 0.281, "highest_NQR_line_MHz": 0.219}, "H16": {"Vzz_1e21_V_per_m2": 3.36, "asymmetry": 0.13, "isotope": "2H", "quadrupole_coupling_size_MHz": 0.232, "highest_NQR_line_MHz": 0.182}, "Mg": {"Vzz_1e21_V_per_m2": -0.39, "asymmetry": 0.2, "isotope": "25Mg", "quadrupole_coupling_size_MHz": 1.87, "highest_NQR_line_MHz": 0.558}, "C1": {"Vzz_1e21_V_per_m2": 2.74, "asymmetry": 0.54}, "C2": {"Vzz_1e21_V_per_m2": 2.62, "asymmetry": 0.6}, "C3": {"Vzz_1e21_V_per_m2": 3.91, "asymmetry": 0.21}, "C4": {"Vzz_1e21_V_per_m2": 3.47, "asymmetry": 0.13}, "O1": {"Vzz_1e21_V_per_m2": -12.4, "asymmetry": 0.76, "isotope": "17O", "quadrupole_coupling_size_MHz": 7.7, "highest_NQR_line_MHz": 2.12}, "O2": {"Vzz_1e21_V_per_m2": -11.7, "asymmetry": 0.91, "isotope": "17O", "quadrupole_coupling_size_MHz": 7.27, "highest_NQR_line_MHz": 1.95}, "O3": {"Vzz_1e21_V_per_m2": -15.0, "asymmetry": 0.7, "isotope": "17O", "quadrupole_coupling_size_MHz": 9.28, "highest_NQR_line_MHz": 2.58}, "O4": {"Vzz_1e21_V_per_m2": -13.7, "asymmetry": 0.74, "isotope": "17O", "quadrupole_coupling_size_MHz": 8.47, "highest_NQR_line_MHz": 2.34}, "O5": {"Vzz_1e21_V_per_m2": -14.9, "asymmetry": 0.67, "isotope": "17O", "quadrupole_coupling_size_MHz": 9.25, "highest_NQR_line_MHz": 2.58}, "O6": {"Vzz_1e21_V_per_m2": -12.4, "asymmetry": 0.52, "isotope": "17O", "quadrupole_coupling_size_MHz": 7.68, "highest_NQR_line_MHz": 2.2}, "O7": {"Vzz_1e21_V_per_m2": -13.5, "asymmetry": 0.76, "isotope": "17O", "quadrupole_coupling_size_MHz": 8.38, "highest_NQR_line_MHz": 2.31}, "O8": {"Vzz_1e21_V_per_m2": -11.7, "asymmetry": 0.61, "isotope": "17O", "quadrupole_coupling_size_MHz": 7.26, "highest_NQR_line_MHz": 2.05}, "O9": {"Vzz_1e21_V_per_m2": -12.7, "asymmetry": 0.75, "isotope": "17O", "quadrupole_coupling_size_MHz": 7.85, "highest_NQR_line_MHz": 2.16}, "O10": {"Vzz_1e21_V_per_m2": -12.6, "asymmetry": 0.56, "isotope": "17O", "quadrupole_coupling_size_MHz": 7.77, "highest_NQR_line_MHz": 2.21}, "O11": {"Vzz_1e21_V_per_m2": -12.2, "asymmetry": 0.57, "isotope": "17O", "quadrupole_coupling_size_MHz": 7.52, "highest_NQR_line_MHz": 2.14}, "O12": {"Vzz_1e21_V_per_m2": -14.6, "asymmetry": 0.77, "isotope": "17O", "quadrupole_coupling_size_MHz": 9.06, "highest_NQR_line_MHz": 2.49}}}, "structure": {"cell": {"a": 6.59, "b": 9.133, "c": 10.601, "alpha": 102.09, "beta": 105.97, "gamma": 99.78}, "sites": [["N", "2i", 0.0675, 0.3637, 0.4834], ["H", "2i", -0.0638, 0.333, 0.1608], ["H", "2i", -0.0353, 0.5757, 0.1344], ["H", "2i", 0.0805, 0.3568, 0.9897], ["H", "2i", 0.1719, 0.0422, 1.0097], ["H", "2i", 0.2128, 0.958, 0.882], ["H", "2i", 0.1497, 0.1755, 0.4177], ["H", "2i", 0.2238, 0.041, 0.6452], ["H", "2i", 0.2512, 0.2181, 0.6613], ["H", "2i", 0.19, 0.4047, 0.2157], ["H", "2i", 0.2923, 0.8284, 0.4644], ["H", "2i", 0.3092, 0.1843, 0.3378], ["H", "2i", 0.3469, 0.7238, 0.3458], ["H", "2i", 0.3584, 0.824, 0.107], ["H", "2i", 0.4114, 0.337, 0.9302], ["H", "2i", 0.4422, 0.703, 0.9476], ["H", "2i", 0.4402, 0.9839, 0.2164], ["Mg", "2i", 0.0631, 0.882, 0.2331], ["C", "2i", 0.1307, 0.6305, 0.587], ["C", "2i", 0.2001, 0.4939, 0.5703], ["C", "2i", 0.2677, 0.7792, 0.6892], ["C", "2i", 0.4268, 0.4891, 0.6476], ["O", "2i", 0.0832, 0.3369, 0.8949], ["O", "2i", 0.0522, 0.4047, 0.1481], ["O", "2i", 0.143, 0.0383, 0.9143], ["O", "2i", 0.1504, 0.1238, 0.6597], ["O", "2i", 0.2003, 0.1103, 0.353], ["O", "2i", 0.2816, 0.7913, 0.8115], ["O", "2i", 0.2437, 0.7839, 0.3657], ["O", "2i", 0.3474, 0.8843, 0.6442], ["O", "2i", 0.3086, 0.9146, 0.1466], ["O", "2i", 0.4526, 0.363, 0.6698], ["O", "2i", 0.429, 0.3873, 0.3169], ["O", "2i", 0.5575, 0.3253, 0.9694]], "relaxed_in": "r²SCAN+rVV10", "starting_structure": "a measured one from the Crystallography Open Database"}, "ground_state": {"method": "r²SCAN+rVV10", "program": "dft", "energy_above_hull_meV_per_atom": 71, "magnetic_order": "none"}, "notes_on_the_results": {"notes": ["By Löwdin's projections, N's p orbital along the axis of Vzz holds 1.58 electrons, and the two across it 1.13 each on average. These counts move charge from anions to cations, so they compare only between sites with like neighbours, and to about 0.03 electron. In our tests such counts followed large changes of a gradient, but not always those of about 10%.", "Where the asymmetry is near 1, Vzz's sign and axis say little.", "The remaining notes are on the crystal's structure and ground state.", "The crystal's relaxation moved far from the starting structure."]}, "run_times": {"this_property": ["r²SCAN+rVV10 single point with electric field gradients (68 atoms, 72 k-points): 44 s on 16 vCPUs (Intel Xeon).", "r²SCAN+rVV10 single point (68 atoms, 72 k-points): 52 s on 16 vCPUs (AMD EPYC).", "Together these used 26 vCPU-minutes."]}}